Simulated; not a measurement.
{"property": "core-level binding energies and their shifts (XPS)", "surface": "Si(100)-(2×1), with one Cl on each dimer atom", "species": "Hf(OMe)4 (tetramethoxohafnium), after a reaction on the surface. It has become C4H12Cl2HfO4 (with Cl2 from the slab, bonded to the surface's Si). Within the slab 2 Si–Cl bonds opened.", "structure_from": "r²SCAN+rVV10 in our DFT code relaxed it, after a search with a learned potential. That search was for the whole adsorbate and met this product on the way, so other products may lie lower, and the barrier to it wasn't calculated. In that functional it lies at -1.73 eV from the clean slab and the free adsorbate.", "series": ["Core levels of the products of the adsorption of compounds of Hf on Si(100)-(2×1), with one Cl on each dimer atom, changing the ligands", "Core levels of the products of the adsorption of Hf(OMe)4 on Si(100), changing how the surface is ended"], "slab": "The slab was cut from the bulk crystal, with 7 atomic layers and an H-capped back. The lowest 2 layers and their H are held. Here its cell has 56 Si, 28 H, 8 Cl, Hf, 4 C and 4 O in all, on 1.18 nm², which makes 0.85 of the added species per nm².", "definition": "A binding energy is the energy that takes one electron out of that atom's core shell, with the other electrons relaxed and the nuclei held, as in the main line of an X-ray photoelectron spectrum (XPS). It counts from the clean face's vacuum level, with the substrate's own lines held where they are on the clean face, as spectra are aligned in practice. A measured spectrum counts from the sample's Fermi level, and so lies several eV lower, so it's the distances between the lines here, the substrate's included, that compare with one. A shift is this line less the other, so that a positive one is a higher binding energy. Its initial-state part is the change in the depth of the shell's Kohn–Sham level without a hole, and its final-state part is the rest, which is negative where the hole is better screened. Satellites, multiplets and vibrations are left out.", "method": "Plane-wave PAW DFT in VASP 6.6.1, in r²SCAN, HSE06 and PBEsol, all on that one structure, with a cutoff of 450 eV, real-space projectors, Gaussian smearing of 0.05 eV, a shifted 2×2 mesh, and the Coulomb kernel cut off across the vacuum. The PAW files are Si_GW, H, Cl_GW, Hf_sv_GW, C and O. Each energy is the difference of two self-consistent total energies, with and without the hole (ΔSCF). The hole is spherical and has no spin, and the rest of the core is frozen. The runs have no spin. The electron leaves the slab. Our own classical correction turns the thin slab, with a hole in every cell, into a thick solid with one hole. It treats the hole as a charge in a layered dielectric (after Komsa and Pasquarello, Phys. Rev. Lett. 110, 095505, 2013), whose permittivity is the slab's own answer to a field in r²SCAN. With a hole the bands' fillings are held, with few or no empty bands, so VASP's warnings of too few bands and of their order are expected. The energy is minimised until a step gains under 3 meV, or for at most 16 steps (twice, if those still gain over 30), in PBEsol from the ground state's orbitals, and then in each other functional from the last one's. That aims at the state which grows out of the ground state, though where the hole pulls an empty level down, electrons can drift into it. HSE06 took one point of that mesh, plus r²SCAN's change from there to the whole mesh. Charges are Bader's, from critic2, and count the hole's own. They're only a rough guide to a shift, since a hole makes its atom's basin swell, and the border between two atoms of one element moves easily. So a species' gain of Bader electrons overstates what the hole draws from the slab, most of all where its atom is bonded to the surface. A bond here is a distance within about 0.4 Å of the sum of two covalent radii.", "scale": "The calculation gives only differences, so each functional is made to match one measured line of each element, which no shift depends on: Hf 4f7/2 at 14.2 eV from the Fermi level in hafnium (as given by the X-Ray Data Booklet), with HSE06 made to match r²SCAN on HfCl4 gas instead; O 1s at 539.9 eV in H2O gas (as given by Ozaki et al., 2016); C 1s at 290.84 eV in CH4 gas (as given by Wang and Chong, 2025); Si 2p3/2 at 107.1 eV in SiH4 gas (our estimate from the 107.3 eV that Ozaki et al., 2016 give for Si 2p, which we take for the doublet's centre); Cl 2p3/2 at 207.39 eV in HCl gas (as given by Beach, 1985). ", "known_errors": "Our lab check was on bare and ended faces of Si, Ge, diamond and SiC, small organic molecules on Si and Ge, and bare III–V faces. r²SCAN missed 31 measured shifts between two lines of one element in one sample by 0.12 eV on average, or 25% of their mean size (HSE06 by 0.12 eV and PBEsol by 0.14 eV), and by 0.6 at most, and had the right sign in 24 of the 25 of 0.2 eV or more. It missed 6 distances between lines of unlike elements by 0.17 eV on average, or 0.06% (HSE06 by 0.16 eV and PBEsol by 0.24 eV), and by 0.3 at most. In a change of those from one species or surface to another it missed by 0.23 eV, or 25% of the changes' mean size. That met our own marks. It had no case like this one, with such a species on this sort of substrate, so these values' errors may be larger. A transition metal's own line in a compound is less sure: r²SCAN missed 6 measured shifts of Ti, Cr, Fe and Co between gases by 0.45 eV on average, or 18% (HSE06 by 0.30 eV). The scale of Hf is set in a metallic crystal, and carries over to other materials less well. On such scales r²SCAN's binding energies of gases were off from measurements by -0.1 to +0.1 eV for Sn, -1.2 to -0.3 eV for Ti, -1.1 to -0.3 eV for Cr, +0.3 to +0.4 eV for Fe and +0.2 to +0.9 eV for Co (at most 0.3%), and no other element was tested. A distance between such a line and another element's has that error too, and shifts between like compounds should be surer. On the molecules by which we chose the PAW files, r²SCAN's shifts differed on average from those of all-electron PySCF, whose whole core relaxes, by 0.04 eV for Hf (2%; 3 molecules; 0.25 eV in the final-state part alone), 0.03 eV for O (2%; 8 molecules; 0.05 eV in the final-state part alone), 0.05 eV for C (1%; 10 molecules; 0.03 eV in the final-state part alone), 0.18 eV for Si (7%; 6 molecules; 0.11 eV in the final-state part alone) and 0.09 eV for Cl (3%; 7 molecules; 0.03 eV in the final-state part alone). In tests on a few insulators and semiconductors, a line moved by 0.03 eV on average and 0.16 at most with the holes twice as far apart, at the same coverage (21 holes, in PBEsol); by 0.03 eV on average and 0.10 at most with a thicker slab (9 holes, in PBEsol); by 0.01 eV on average and 0.08 at most with a finer k-mesh (15 holes, in PBEsol); by 0.03 eV on average and 0.13 at most with a cutoff of 600 eV and exact projectors (9 holes, in r²SCAN). No shift of a surface species from a free molecule was checked against measurements, and such a one also has the error of the face's vacuum level. The lines are for this coverage, and include the field of the species in the other cells. In three PBEsol tests outside metals, a quarter of the coverage moved a line by 0.14 to 0.37 eV, or 14 to 27% of the species' change to the vacuum level. A line also depends on its structure: bonds 0.02 Å shorter moved one molecule's Hf 4f by 0.22 eV.", "substrate": {"about": "Its own lines are of a hole on one atom near the clean slab's middle, which is only 6 Å under its outermost atoms, moved by their initial-state shifts to the mean of that element's atoms there.", "binding_energy_eV": {"Si 2p3/2": {"r²SCAN": 104.93, "HSE06": 105.07, "PBEsol": 105.01}}, "standard_deviation_of_those_atoms'_levels_in_r²SCAN_eV": {"Si": 0.14}, "electronic_permittivity_in_the_slab's_middle_in_r²SCAN": 11.4, "change_of_the_vacuum_level_from_the_clean_face's_in_r²SCAN_eV": -0.55}, "lines": [{"line": "Hf 4f7/2", "atom": "Hf1", "which_is": "Hf in C4H12HfO4, bonded to 4 O, and to 2 Cl of the surface", "atoms_like_it_with_itself": 1, "bond_lengths_ang": {"O": [1.89, 1.91, 2.36, 2.41], "surface Cl": [2.38, 2.5]}, "height_over_the_clean_face's_outermost_heavy_atom_ang": 1.1, "binding_energy_eV": {"r²SCAN": 21.86, "HSE06": 21.88, "PBEsol": 21.44}, "shifts": [{"from": "free Hf(OMe)4's Hf bonded to 4 O", "eV": {"r²SCAN": 0.33, "HSE06": 0.33, "PBEsol": 0.23}, "initial-state_part_in_r²SCAN_eV": 1.88, "final-state_part_in_r²SCAN_eV": -1.55}], "in_r²SCAN": {"bader_charge_without_and_with_the_hole_e": [2.53, 2.62], "species'_gain_of_bader_electrons_with_the_hole": 0.45, "correction_for_the_hole's_images_already_included_eV": 3.15}}, {"line": "O 1s", "atom": "O2", "which_is": "O in C4H12HfO4, bonded to C and Hf, and to Si of the surface", "atoms_like_it_with_itself": 2, "bond_lengths_ang": {"C": [1.46], "Hf": [2.41], "surface Si": [1.69]}, "height_over_the_clean_face's_outermost_heavy_atom_ang": -0.2, "binding_energy_eV": {"r²SCAN": 537.91, "HSE06": 537.91, "PBEsol": 537.9}, "shifts": [{"from": "free Hf(OMe)4's O bonded to C and Hf", "eV": {"r²SCAN": 1.02, "HSE06": 1.04, "PBEsol": 0.89}, "initial-state_part_in_r²SCAN_eV": 2.79, "final-state_part_in_r²SCAN_eV": -1.77}], "in_r²SCAN": {"bader_charge_without_and_with_the_hole_e": [-1.4, -0.83], "species'_gain_of_bader_electrons_with_the_hole": 0.23, "range_of_the_like_atoms'_initial-state_shifts_from_this_one_eV": [0.0, 0.1], "correction_for_the_hole's_images_already_included_eV": 2.84}}, {"line": "C 1s", "atom": "C3", "which_is": "C in C4H12HfO4, bonded to 3 H and O", "atoms_like_it_with_itself": 4, "bond_lengths_ang": {"H": [1.09, 1.09, 1.09], "O": [1.39]}, "height_over_the_clean_face's_outermost_heavy_atom_ang": 2.8, "binding_energy_eV": {"r²SCAN": 291.74, "HSE06": 291.75, "PBEsol": 291.67}, "shifts": [{"from": "free Hf(OMe)4's C bonded to 3 H and O", "eV": {"r²SCAN": -0.23, "HSE06": -0.25, "PBEsol": -0.27}, "initial-state_part_in_r²SCAN_eV": 0.94, "final-state_part_in_r²SCAN_eV": -1.17}], "in_r²SCAN": {"bader_charge_without_and_with_the_hole_e": [0.54, -0.51], "species'_gain_of_bader_electrons_with_the_hole": 0.15, "range_of_the_like_atoms'_initial-state_shifts_from_this_one_eV": [-0.02, 0.51], "correction_for_the_hole's_images_already_included_eV": 3.42}}, {"line": "O 1s", "atom": "O4", "which_is": "O in C4H12HfO4, bonded to C and Hf", "atoms_like_it_with_itself": 2, "bond_lengths_ang": {"C": [1.4], "Hf": [1.91]}, "height_over_the_clean_face's_outermost_heavy_atom_ang": 2.0, "binding_energy_eV": {"r²SCAN": 536.58, "HSE06": 536.54, "PBEsol": 536.67}, "shifts": [{"from": "free Hf(OMe)4's O bonded to C and Hf", "eV": {"r²SCAN": -0.31, "HSE06": -0.34, "PBEsol": -0.33}, "initial-state_part_in_r²SCAN_eV": 1.11, "final-state_part_in_r²SCAN_eV": -1.42}], "in_r²SCAN": {"bader_charge_without_and_with_the_hole_e": [-1.22, -0.7], "species'_gain_of_bader_electrons_with_the_hole": 0.24, "range_of_the_like_atoms'_initial-state_shifts_from_this_one_eV": [0.0, 0.09], "correction_for_the_hole's_images_already_included_eV": 3.23}}, {"line": "Si 2p3/2", "atom": "Si5", "which_is": "surface Si bonded to 3 Si, and to O of the species", "atoms_like_it_with_itself": 2, "bond_lengths_ang": {"Si": [2.34, 2.38, 2.41], "species O": [1.7]}, "height_over_the_clean_face's_outermost_heavy_atom_ang": -1.9, "binding_energy_eV": {"r²SCAN": 105.93, "HSE06": 106.1, "PBEsol": 105.91}, "shifts": [{"from": "the substrate's own line", "eV": {"r²SCAN": 1.01, "HSE06": 1.03, "PBEsol": 0.9}, "initial-state_part_in_r²SCAN_eV": 0.72, "final-state_part_in_r²SCAN_eV": 0.29}], "in_r²SCAN": {"bader_charge_without_and_with_the_hole_e": [0.78, -0.27], "correction_for_the_hole's_images_already_included_eV": 2.62}}, {"line": "Cl 2p3/2", "atom": "Cl6", "which_is": "surface Cl bonded to Hf of the species", "atoms_like_it_with_itself": 1, "bond_lengths_ang": {"species Hf": [2.38]}, "height_over_the_clean_face's_outermost_heavy_atom_ang": 2.4, "binding_energy_eV": {"r²SCAN": 203.77, "HSE06": 203.79, "PBEsol": 203.79}, "in_r²SCAN": {"bader_charge_without_and_with_the_hole_e": [-0.66, 0.08], "correction_for_the_hole's_images_already_included_eV": 3.27}}, {"line": "Cl 2p3/2", "atom": "Cl7", "which_is": "surface Cl bonded to Hf of the species", "atoms_like_it_with_itself": 1, "bond_lengths_ang": {"species Hf": [2.5]}, "height_over_the_clean_face's_outermost_heavy_atom_ang": -0.9, "binding_energy_eV": {"r²SCAN": 203.48, "HSE06": 203.52, "PBEsol": 203.5}, "in_r²SCAN": {"bader_charge_without_and_with_the_hole_e": [-0.7, -0.03], "correction_for_the_hole's_images_already_included_eV": 2.79}}], "agreement_of_the_functionals": {"shifts_whose_sign_they_agree_on": 5, "shifts_whose_sign_they_disagree_on": 0, "their_mean_span": "0.09 eV, or 15% of the shifts' mean size"}, "clean_face's_top_atoms'_binding_energies_in_r²SCAN_eV": ["Cl bonded to Si, 0.0 Å deep: 204.56", "Si bonded to Cl and 3 Si, 1.9 Å deep: 105.80", "Si bonded to 4 Si, 3.2 Å deep: 104.85"], "structure": {"about": "In Å, with z along the outward normal. The atoms with lines are numbered, and the rest of the species and the slab's nearest atoms follow.", "cell_ang": [[10.872, 0.0, 0.0], [0.0, 10.872, 0.0], [0.0, 0.0, 25.0]], "atoms": ["Hf1 0.00 0.00 0.00", "O2 -1.91 -0.61 -1.35", "C3 2.75 0.47 1.70", "O4 -1.24 1.19 0.83", "Si5 0.41 2.18 -3.03", "Cl6 -0.42 -2.00 1.23", "Cl7 0.94 -1.05 -2.06", "C 1.04 2.92 -0.53", "O 0.55 1.84 -1.37", "H 0.39 2.99 0.34", "H 2.06 2.67 -0.23", "H 1.03 3.86 -1.07", "C -2.00 2.03 1.64", "H -2.75 2.56 1.05", "H -2.51 1.45 2.42", "H -1.36 2.78 2.13", "O 1.63 0.39 0.87", "H 3.00 -0.52 2.08", "H 2.54 1.13 2.55", "H 3.60 0.86 1.14", "C -3.01 -1.06 -0.51", "H -3.95 -1.04 -1.06", "H -2.79 -2.07 -0.18", "H -3.08 -0.38 0.34", "Si -2.24 -0.47 -3.00", "Si -0.43 0.36 -4.24", "Si 2.29 3.02 -4.22", "Si -1.27 3.91 -3.13", "Cl -4.47 -4.00 -1.20", "Cl 3.94 4.42 -1.21", "Cl 1.11 -4.18 -1.05", "Cl 4.08 -1.16 -1.05", "Cl -4.51 1.83 -1.22", "Cl -1.87 4.41 -1.21", "Si 2.44 -2.50 -4.21", "Si -3.97 1.20 -3.13", "Si 3.29 4.84 -3.13", "Si -4.90 -3.35 -3.12", "Si 1.56 -4.37 -3.05", "Si 4.30 -1.62 -3.05", "Si 1.01 -1.08 -5.50", "Si -1.70 1.63 -5.78", "Si 1.02 4.33 -5.74", "Si -3.08 -2.35 -4.21"]}, "run_times": ["the ground state of a slab in VASP, in PBEsol and then r²SCAN, with its answer to a field (101 atoms): 879 s on 16 vCPUs (AMD EPYC).", "the ground state of a slab in VASP, in PBEsol and then r²SCAN and then HSE06 (101 atoms): 654 s on 16 vCPUs (Intel Xeon).", "a core hole of a slab in VASP, in PBEsol and then r²SCAN, 7 runs (101 atoms): 323 to 481 s each on 16 vCPUs (AMD EPYC, Intel Xeon).", "a core hole of a slab in VASP, in PBEsol and then r²SCAN and then HSE06, 7 runs (101 atoms): 634 to 775 s each on 16 vCPUs (AMD EPYC)."]}